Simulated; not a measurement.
{"fragment": "SiH2I2", "formula": "SiH2I2", "covered_by": "Cl*, 10 in the cell, or 9.0 a nm²", "face": "CoSi₂(111)", "about": "Part of a network of reactions for the thermal atomic layer deposition of CoSi2 on itself. The slab was cut from the crystal at rev-vdW-DF2's lattice (a = 5.349 Å), and is 10.7 Å thick, with its lowest 50% of atoms held and Si outermost. In rev-vdW-DF2 it had the lowest surface energy of 18 endings of 9 low-index faces that aren't polar, each in its smallest cell, at chemical potentials midway between those of the film's equilibria with its two neighbouring solids. In rev-vdW-DF2's tests of this slab with Cl, CO and an adatom, a finer k-mesh than the energies' moved an energy of adsorption by up to 0.02 eV (1.6%), a wider cell (where the site was the same) by 0.01 eV (1.2%), and more held layers by 0.09 eV (7.5%), where the percentages are of those energies' mean size.", "method": "Plane-wave PAW DFT in our DFT code. rev-vdW-DF2 made the structures and vibrations, from starts that learned potentials proposed, and r²SCAN+rVV10, optB88-vdW and RPBE are single points on those structures. optB88-vdW is close kin to rev-vdW-DF2, so their agreement shows little. RPBE has no dispersion, so it binds large fragments too weakly, to the slab and to each other. A star marks what is adsorbed. Energies are electronic, with no zero-point energy unless they say so. PET-MAD ran with D3 dispersion. The slab is Co36Si72, with its lowest 54 atoms held, in a cell of 1.12 nm² by 30 Å, with a dipole correction. Its k-mesh is 2×2 shifted for structures and 3×3 shifted for energies, which are extrapolated from a Gaussian smearing of 0.2 eV. Each energy had a search for lower electronic states. rev-vdW-DF2's also tested for a magnet, and the other methods have spin only where it found one. In a bond or a structure the slab's atoms are marked (s) and the layer's (l), and z is from the slab's highest atom under the layer alone. Atoms count as bonded within 1.22 times the sum of their covalent radii plus 0.1 Å, and hollows of different stacking aren't told apart. Wavenumbers are with the slab held still, so by the reduced mass the stretch of a bond to one of its atoms is too low, by up to about half where that atom is much the lighter. The layer is held still too, so the stretch of a heavy atom's bond to one of its light atoms can be several times too low. The layer's copies are spectators, and whatever the equation names is added to them. Every structure has that same count, which stay whole on the slab but are arranged anew, and its energy is taken against the layer alone, as its own search arranged it, which needn't be the lowest way. What is added can squeeze the spectators into the rest of a small cell, which can cost more than on a wide face at this coverage. Only a metal atom that is added, bare or in a complex, may bond to spectators, and not if one of its ligands is their like. Any other bond to one counts as another species, and so as another step. Whether such a layer would form, or last at a process's temperature, isn't tested here.", "the_layer_alone_in_rev-vdW-DF2": {"copies_by_their_bonds": {"Cl to 1 Si": 9, "Cl to 1 Co and 1 Si": 1}, "it_rebuilds_the_face": "It moves atoms of the slab by up to about 1.5 Å."}, "known_errors": ["Against 9 binding energies of H, O and small molecules on Ru, Rh and Ir, derived from measurements, the mean absolute error was 0.33 eV (29% of the mean size) in rev-vdW-DF2, 0.49 (43%) in r²SCAN+rVV10, 0.33 (29%) in optB88-vdW and 0.29 (25%) in RPBE. In rev-vdW-DF2, all of them were too strong. RPBE's error is mostly that of NH₃ and two alkanes, which it binds too weakly or not at all. In rev-vdW-DF2, 7 differences between them of over 0.2 eV (0.61 on average) were 25% off, and 100% had the right sign. So rev-vdW-DF2 missed our pass mark (0.2 eV and 25%, with differences under 50% off and 85% right in sign). Trends between faces are barely tested. No measured case had a halogen, a precursor or a large ligand, or was on Mo or a compound.", "That check is of clean faces. Among spectators only two values were checked, water's binding among O on Ru and CO's barrier to burning among O on Rh (with 0.44 of a layer, against the measured 0.5), and the mean absolute error was 0.18 eV (20% of the mean size) in rev-vdW-DF2, 0.33 (37%) in r²SCAN+rVV10, 0.18 (21%) in optB88-vdW and 0.27 (30%) in RPBE. These are too few for a pass.", "A lower arrangement may exist. A fragment that is no step's reactant has seldom had such a start.", "Of 161 random states and tops on covered faces, a search twice as long from another seed found one lower by over 0.1 eV for 29 (18%), by 1.12 eV at most, and only a higher one for 25. It found one for 1 of the 2 that had none.", "In 14 random cases with no spin in the narrower cells, VASP's r²SCAN+rVV10 gave the saddles' heights over their two ends within 0.008 eV of this program's on average (1.0% of their mean size), and 0.04 eV at worst."], "search": "The learned potential PET-MAD relaxed 112 starts, and then 64 changes to the lowest. The starts brought the free molecule down onto the layer or into a hole in it, or took its poses from the clean face, so a lower form may lie behind a barrier. Some were set aside, as a spectator rose out of contact with the slab (1 start). Another learned potential relaxed the lowest again. DFT relaxed 5 of the proposed structures.", "reaction": "SiH2I2(g) → SiH2I2*", "its_energy_eV": {"covered": {"rev-vdW-DF2": -0.38, "r²SCAN+rVV10": -0.4, "optB88-vdW": -0.52, "RPBE": 0.19, "range": "0.71 eV, 191% of their mean size (0.14 eV without RPBE)", "signs": "differ, but only by RPBE's"}, "clean": {"rev-vdW-DF2": -0.53, "r²SCAN+rVV10": -0.53, "optB88-vdW": -0.63, "RPBE": 0.24}}, "rise_from_the_clean_face_eV": {"rev-vdW-DF2": 0.15, "r²SCAN+rVV10": 0.13, "optB88-vdW": 0.11, "RPBE": -0.05, "range": "0.20 eV, 182% of their mean size (0.04 eV without RPBE)", "signs": "differ, but only by RPBE's"}, "in_rev-vdW-DF2": {"bonded": "it lies clear of the slab", "bonded_on_the_clean_face": "no bond to the slab", "bonds_to_the_slab_Å": "none, and the nearest contact is 4.90 Å", "own_bonds_Å": {"I1–Si2": 2.45, "Si2–H3": 1.49, "Si2–H4": 1.49, "Si2–I5": 2.45}, "bader_charge_e": 0.04, "bader_charges_e": {"I1": -0.49, "Si2": 2.28, "H3": -0.62, "H4": -0.62, "I5": -0.5}, "work_function_eV": {"the_layer_alone": 5.88, "with_it": 5.81}, "wavenumbers_cm-1": "9 10 17 25 28 61 81 311 375 478 639 759 896 2172 2196", "to_the_nearest_spectators_Å": ["H3–Cl(l) 3.75", "I5–Cl(l) 3.94", "I1–Cl(l) 3.95"], "structure_Å": "I1 0.00 0.00 4.58; Si2 -0.19 -2.40 5.03; H3 -1.07 -3.01 3.99; H4 -0.75 -2.58 6.39; I5 1.98 -3.54 4.94; Cl(l) -3.49 -4.41 1.48; Cl(l) 3.60 -4.44 1.46; Cl(l) 0.08 0.56 0.67"}, "notes_on_the_results": {"doubts": ["SiH2I2*, with the layer, moves an atom of the slab by about 1.46 Å, so it doesn't simply lie on the face as that was cut."]}, "run_times": ["a search for a fragment's layers with the learned potential PET-MAD (126 atoms): 2,509 s on 16 vCPUs (AMD EPYC).", "anneals by molecular dynamics, and relaxations with a learned potential, and not DFT (118 atoms): 99 s on one shared H100.", "relaxations with a learned potential, and not DFT, 2 runs (118 to 123 atoms): 2 to 5 s each on one shared H100.", "rev-vdW-DF2 relaxation of a slab in our DFT code, 9 runs (118 to 123 atoms): 76 to 553 s each on 16 vCPUs (AMD EPYC, Intel Xeon).", "rev-vdW-DF2 single point on a slab in our DFT code, with a search for lower electronic states, 4 runs (118 to 123 atoms): 38 to 554 s each on 16 vCPUs (AMD EPYC, Intel Xeon).", "a search for a fragment's poses with the learned potential PET-MAD (113 atoms): 597 s on 16 vCPUs (AMD EPYC).", "a search for a fragment's poses among spectators with the learned potential PET-MAD (123 atoms): 745 s on 16 vCPUs (AMD EPYC).", "r²SCAN+rVV10 single point on a slab in our DFT code, with a search for lower electronic states, 2 runs (118 to 123 atoms): 235 to 291 s each on 16 vCPUs (AMD EPYC).", "optB88-vdW single point on a slab in our DFT code, with a search for lower electronic states, 2 runs (118 to 123 atoms): 56 to 89 s each on 16 vCPUs (AMD EPYC).", "RPBE single point on a slab in our DFT code, with a search for lower electronic states, 2 runs (118 to 123 atoms): 58 to 62 s each on 16 vCPUs (AMD EPYC).", "rev-vdW-DF2 force constants of an adsorbate by finite differences in our DFT code (123 atoms): 1,839 s on 16 vCPUs (Intel Xeon)."]}